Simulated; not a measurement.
{"formula": "Mg7Ga5Sn", "space_group": "Imm2", "property": "Mössbauer parameters", "of": {"nucleus": "119Sn"}, "method": {"name": "r²SCAN", "program": "dft", "known_error": "In our tests its isomer shifts missed 27 measured ones by 0.12 mm/s on average, and its splittings were typically a quarter off, and too large for tin(II)."}, "notes": ["The parameters are for atoms at rest. Velocities are for the γ ray of 23.87 keV. The splitting has the sign of eQVzz, for the excited level's tabulated quadrupole moment Q of −132 mb (Stone, IAEA, INDC(NDS)-0833, 2021).", "The isomer shift is against CaSnO₃ or SnO₂, from the density at the nucleus by a straight line that is fitted to the measured shifts of 27 sites. How well it ranks similar crystals hasn't been tested.", "Spin–orbit coupling is left out, which can move the gradients at and beside Sn. In our tests it moved some heavy elements' by next to nothing, and Bi's in Bi₂Se₃ by over half."], "structure": {"cell": {"a": 5.49, "b": 9.664, "c": 10.063}, "sites": [["Mg", "2a", 0, 0, 0], ["Mg", "2a", 0, 0, 0.2957], ["Mg", "2b", 0, 0.5, 0.3673], ["Mg", "4d", 0, 0.3232, 0.12], ["Mg", "4d", 0, 0.3381, 0.6322], ["Ga", "2b", 0, 0.5, 0.8861], ["Ga", "8e", 0.2478, 0.2496, 0.3782], ["Sn", "2a", 0, 0, 0.6967]], "relaxed_in": "r²SCAN", "starting_structure": "a calculated one from the Alexandria database"}, "values": {"sites": {"Sn": {"isomer_shift_mm_per_s": 2.73, "quadrupole_splitting_mm_per_s": -0.47, "Vzz_1e21_V_per_m2": 5.64, "asymmetry": 0.08, "Vzz_axis": "along b (towards a neighbouring Mg)"}}}, "ground_state": {"method": "r²SCAN", "program": "dft", "energy_above_hull_meV_per_atom": 144, "magnetic_order": "none"}, "notes_on_the_results": {"notes": ["At Sn, a coarser mesh of k-points changes the quadrupole splitting by 0.04 mm/s.", "By Löwdin's projections, Sn's valence shell holds 1.81 s and 3.01 p electrons, of which the p orbital along the axis of Vzz holds 0.92 electrons, and the two across it 1.05 each on average. These counts move charge from anions to cations, so they compare only between sites with like neighbours, and to about 0.03 electron. In our tests an imbalance of under 0.2 electron followed the gradient poorly. In a few test crystals an s electron was worth about +3.6 mm/s of shift, and a p electron −0.4."]}, "run_times": {"this_property": ["r²SCAN single point with electric field gradients, 2 runs (13 atoms): 12 s (375 k-points) and 28 s (768 k-points) on 16 vCPUs (AMD EPYC).", "r²SCAN single point (13 atoms, 375 k-points): 24 s on 16 vCPUs (Intel Xeon).", "Together these used 17 vCPU-minutes."]}}